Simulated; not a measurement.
{"formula": "Mn2ZrGe4O12", "space_group": "P4/nbm", "property": "magnetic ground state among collinear orders", "method": {"name": "r²SCAN+U (U = 1.7 eV on Mn)", "program": "dft", "known_error": "On oxides and halides with a U in our tests, it told rightly whether a magnet has a net moment or is an antiferromagnet in 158 of 184, missed measured ordered moments by 0.3 μB on average, and gave an order to 10 of 11 that really have none. Its competing phases and elements may have used any of our builds. Put on one zero, their energies agreed within 0.13 meV per atom in nine of ten, but about one magnetic run in fifty ended in another state."}, "notes": ["The moments are spins alone, and a site's is that within a sphere whose radius is about 0.4 of its atom's shortest bond.", "In our tests on oxides of divalent Mn or Ni, the gap in r²SCAN with a U was mostly too narrow, by up to 1.8 eV."], "caution": "Some of these results are doubtful; see the notes after them.", "values": {"magnetic_order": "antiferromagnetic", "kind_of_order_is_decided_in_this_method": true, "net_moment_μB_per_formula_unit": 0.0, "site_moments_μB": {"Mn": [4.22, -4.22]}, "list_of_orders": [{"order": "the ground state's order (spins opposed in all of the Mn–Mn pairs at 4.84 Å, none at 4.87 Å, none at 6.85 Å and all at 6.86 Å)", "energy_meV_per_magnetic_atom": -2.9}, {"order": "spins opposed in none of the Mn–Mn pairs at 4.84 Å, all at 4.87 Å, none at 6.85 Å and all at 6.86 Å", "energy_meV_per_magnetic_atom": -2.4}, {"order": "spins opposed in 3/4 of the Mn–Mn pairs at 4.84 Å, none at 4.87 Å, half at 6.85 Å and 3/4 at 6.86 Å", "energy_meV_per_magnetic_atom": -2.2}, {"order": "spins opposed in 1/4 of the Mn–Mn pairs at 4.84 Å, all at 4.87 Å, half at 6.85 Å and 3/4 at 6.86 Å", "energy_meV_per_magnetic_atom": -2.0}, {"order": "parallel spins", "energy_meV_per_magnetic_atom": 0}]}, "structure": {"origin_choice": 2, "cell": {"a": 9.684, "c": 4.866}, "sites": [["Mn", "4e", 0, 0, 0], ["Zr", "2a", 0.25, 0.25, 0], ["Ge", "8l", 0.5165, 0.25, 0.5], ["O", "8m", 0.1264, 0.8736, 0.3361], ["O", "16n", 0.073, 0.1683, 0.2374]], "relaxed_in": "r²SCAN+U (U = 1.7 eV on Mn)", "starting_structure": "a calculated one from the Open Quantum Materials Database"}, "ground_state": {"method": "r²SCAN+U", "program": "dft", "energy_above_hull_meV_per_atom": 0}, "notes_on_the_results": {"notes": ["By their coarse meshes of k-points, the list's energies can be several meV off.", "Spins are opposed in all of the Mn–Mn pairs at 4.84 Å and in none at 4.87 Å. The spins form alternating (110) layers, 3.4 Å apart.", "This is the lowest state found from 15 collinear starts. The list's distances and energies, per Mn, are from rougher runs with fewer k-points, on the structure relaxed from parallel spins. With the full k-points, and relaxed only where that promised a gain, this state lies 2.9 meV per Mn below parallel spins. Relaxing this order promised next to no gain, so its structure is the one to which the parallel start relaxed. The list leaves out further states, from −1.5 up."]}}